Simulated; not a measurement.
{"formula": "KAg2FeV2O8", "space_group": "P-3", "property": "lattice thermal conductivity", "of": {"temperature_K": 300}, "method": {"name": "the phonons' Boltzmann equation with three-phonon, four-phonon and isotope scattering but none by spins, and wave-like tunnelling between branches, on forces from r²SCAN+U", "program": "The DFT code, phono3py 4.13 and FourPhonon 1.3, with our own scripts for the force constants", "known_error": "In our tests near 300 K, some in PBEsol, crystals that were too anharmonic for this method or had imaginary modes came out at 0.3 to 4 times the measured value."}, "notes": ["The crystal is taken as perfectly ordered, and any mixing of its elements on one kind of site, as in a solid solution, would usually lower the conductivity, and greatly if their masses differ widely.", "An element's sites are numbered in the order in which the structure lists them.", "Wavevectors q are in the reciprocal axes of the conventional cell.", "The remaining notes are on the crystal's structure and ground state.", "In our tests on oxides, the gap in r²SCAN with a U missed measured ones by 0.5 eV on average, and was about as often too wide as too narrow.", "r²SCAN+U can choose the wrong magnetic order, or give one to a crystal that really has none."], "caution": "Some of these results are doubtful; see the notes after them.", "structure": {"cell": {"a": 5.471, "c": 7.291}, "sites": [["K", "1a", 0, 0, 0], ["Ag", "2d", "1/3", "2/3", 0.2806], ["Fe", "1b", 0, 0, 0.5], ["V", "2d", "1/3", "2/3", 0.7365], ["O", "2d", "1/3", "2/3", 0.9629], ["O", "6g", 0.0824, 0.3308, 0.6614]], "relaxed_in": "r²SCAN+U (U = 2.5 eV on Fe and 1 eV on V)", "starting_structure": "a calculated one from the Materials Project"}, "values": {"conductivity_W_per_m_K": null}, "ground_state": {"method": "r²SCAN+U", "program": "dft", "energy_above_hull_meV_per_atom": 0, "magnetic_order": "antiferromagnetic"}, "notes_on_the_results": {"notes": ["The conductivity isn't settled, since the calculation gives its phonons a mean width of 8.6% of their frequencies, which is too wide for the method, whose limit is 8%. That width may be the method's error, since the crystal has stiff bonds, with phonons up to 966 cm⁻¹, and where such bonds swing, as in a molecular ion, this method can overstate four-phonon scattering. Without four-phonon scattering, whose calculated rates are unsure once they are so high, the mean width would be 5.0%. The fitted force constants give no imaginary phonon.", "The solution itself came to 1.13 W/(m K), as a mean over directions. That and the figures below may be far off, and count as no values. In our tests, crystals that were too anharmonic mostly came out at 0.4 to 0.9 times their measured conductivities, but CuI at 4 times. The force constants were fitted to the forces in 50 randomly displaced supercells, with Born charges found by perturbation theory with PBEsol+U, on the crystal as relaxed in that, with a U of 3.5 eV on Fe and 2.4 eV on V.", "By direction, the solution came to 1.28 W/(m K) in the plane of a and b, and 0.82 along c.", "The forces are those of the antiferromagnetic state that was calculated, at 0 K. Its spins then have less symmetry than the crystal, so the fit averages the force constants over their domains, and misses the harmonic forces by 0.3%. Heat that the spins carry is left out, and so is their scattering of phonons. That scattering would lower the lattice's part, above all where the spins are disordered. In our test at 300 K, MnF₂, MnO and MnTe, and NiO and Fe₂O₃ with a U, came out at 0.7 to 1.4 times their measured conductivities, but Cr₂O₃ at 3.4 times.", "The heat capacity is 2.43 MJ/(m³ K). In displacements as large as classical thermal motion's, the cubic forces are 17% of the harmonic ones. The strongest bonds set that figure, which says little of a loosely held atom. Over all the modes, most of which carry little heat, the phonons' widths are on average 8.6% of their frequencies, and would be 5.0% without four-phonon scattering. Four-phonon collisions make 34% of the scattering of those that carry the heat.", "Half of the heat is carried by phonons below 45 cm⁻¹, and nine tenths below 320, in a spectrum that reaches 966 and whose widest gap runs from 436 to 706. Half is carried by free paths of over 4.6 nm, in modes that hold 0.74% of the heat capacity. Half is carried by phonons that are faster than 2.2 km/s, and half by those that live longer than 2.4 ps. These medians follow whichever modes still carry the heat, so more scattering can raise them.", "By frequency, in steps of 50 cm⁻¹ from zero, the shares of the heat are 56, 13, 6, 8, 5, 2, 4, 2 and 1%, with 4% above 450. By branch, counted from the lowest at each wavevector, the first 6 carry 16, 32, 14, 2, 2 and 2%, and the other 36 together 33%.", "These are the 8 modes with the largest shares of the heat on this mesh of 567 wavevectors, each with its number of equivalent wavevectors, its frequency, speed and lifetime, and their joint share: branch 2 at q = (1/9, 0, 0), ×6, 23 cm⁻¹, 2.8 km/s, 22 ps, 10.7%; branch 3 at q = (1/9, 0, 0), ×6, 45 cm⁻¹, 5.3 km/s, 4.6 ps, 8.0%; branch 2 at q = (1/9, 0, 1/7), ×6, 28 cm⁻¹, 2.7 km/s, 14 ps, 5.0%; branch 1 at q = (1/9, 0, 0), ×6, 18 cm⁻¹, 2.3 km/s, 9.9 ps, 3.3%; branch 1 at q = (1/9, 0, 1/7), ×6, 25 cm⁻¹, 2.3 km/s, 9.4 ps, 2.6%; branch 2 at q = (1/9, 1/9, 0), ×6, 39 cm⁻¹, 2.5 km/s, 9.2 ps, 2.5%; branch 1 at q = (0, 1/9, 1/7), ×6, 23 cm⁻¹, 2.2 km/s, 10 ps, 2.5%; branch 2 at q = (0, 1/9, 1/7), ×6, 24 cm⁻¹, 2.4 km/s, 7.9 ps, 2.3%. The modes nearest Γ also stand for the longer waves that the mesh misses, so their shares, and those of the lowest frequencies, depend on the mesh. The four-phonon rates are sampled at random, so the lifetime and share of a mode that is scattered mostly that way can be far off.", "It would be 46% higher without four-phonon scattering, the same with one isotope of each element, and the same by relaxation times, which treat every collision as resisting the flow. Tunnelling between modes gives 37% of it, or 0.42 W/(m K), which is left out of the shares of the heat above. Our own correction for the longest sound waves, which phono3py's mesh samples poorly, gives 10% of the conductivity. In grains of 100 nm, whose walls scatter every phonon, it is 1.03 W/(m K), or 91% as much. That includes 0.42 W/(m K) of tunnelling, which was calculated again with the walls' scattering added to the modes' widths. Of the heat in those grains, tunnelling aside, half is carried below 51 cm⁻¹ and nine tenths below 334, and the lowest three branches carry 55%. With tunnelling, the conductivity within such a grain is 1.16 W/(m K) along a, 1.16 along b and 0.77 along c. Tunnelling isn't calculated again for the mean values without four-phonon scattering and with one isotope of each element, but is held at 0.42 W/(m K).", "By the fitted force constants, the lowest optical mode at Γ is 59 cm⁻¹, moving the atoms mostly perpendicular to c, with 62% of its kinetic energy on Ag and 30% on O (27% on O2); and the lowest mode of the waves that double the cell, at A, is 35 cm⁻¹, moving the atoms mostly perpendicular to c, with 38% of its kinetic energy on Ag, 37% on O (28% on O2) and 19% on K. Under 40 cm⁻¹ the fit can be off by tens of cm⁻¹, and can hide a weak instability. A mode can be low because its atoms are heavy, so these shares needn't show which atom is held most loosely.", "At 300 K its phonons are strongly damped. Heat then also shifts their frequencies, which is left out, and can change the value by a third or more. The widths and the four-phonon share may be too high, and the conductivity too low, since the crystal has stiff bonds, with phonons up to 966 cm⁻¹, and where such bonds swing, as in a molecular ion, this method can overstate four-phonon scattering.", "A separate calculation of its harmonic spectrum, by frozen waves, found no imaginary mode at its own wavevectors."]}, "run_times": {"this_property": ["Drawing of randomly displaced supercells: 2 s on 4 vCPUs (AMD EPYC).", "r²SCAN+U single point, 54 runs (spin-polarised): from 19 s (140 atoms, 1 k-point) to 92 s (140 atoms, 6 k-points) on 16 vCPUs, summing to 37 min.", "PBEsol+U single point, 2 runs (28 atoms, spin-polarised): 11 s (36 k-points) and 24 s (96 k-points) on 16 vCPUs (AMD EPYC).", "PBEsol+U relaxation (28 atoms, 36 k-points, spin-polarised, 6 steps): 25 s on 16 vCPUs (AMD EPYC).", "PBEsol+U single point with band energies, 3 runs (28 atoms, 96 k-points, spin-polarised): from 32 s (bands at 34 k-points) to 52 s (bands at 117 k-points) on 16 vCPUs (AMD EPYC), summing to 2.1 min.", "PBEsol+U DFPT permittivity and Born charges with their ground state (28 atoms, 45 k-points, further k-points of its own for the field's response, spin-polarised): 77 s on 16 vCPUs (AMD EPYC).", "phono3py and FourPhonon, phonon Boltzmann transport with three-phonon scattering and randomly sampled four-phonon processes, after a fit of force constants to given forces (14 atoms, 567 three-phonon q-points): 3.2 min on 16 vCPUs (AMD EPYC).", "Together these used 12 vCPU-hours."]}}